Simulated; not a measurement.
{"formula": "Sc2ZrRh", "space_group": "P4/mmm", "property": "plasma frequency and Fermi velocity", "method": {"name": "r²SCAN", "program": "The DFT code and BoltzTraP2 26.3.1", "known_error": "In our tests on 28 metals, its plasma frequencies missed the measured ones by 13% in the median and were mostly too high, most of all in the magnets Fe and FeSn, at 1.7 and 2.6 times the measured."}, "notes": ["BoltzTraP2 interpolated the bands from 1470 irreducible k-points. The sums over the Fermi surface are at 300 K, without spin–orbit coupling. The plasma frequency is Drude's, unscreened. All electrons are taken to have one mean free path λ, which isn't calculated. Correlations that make electrons heavier are left out.", "These are the figures of the magnetic order that is given, and can change much with that order."], "caution": "The crystal's structure or ground state is in some doubt; see the notes after the results.", "structure": {"cell": {"a": 3.236, "c": 7.705}, "sites": [["Sc", "2g", 0, 0, 0.2955], ["Zr", "1c", 0.5, 0.5, 0], ["Rh", "1d", 0.5, 0.5, 0.5]], "relaxed_in": "r²SCAN", "starting_structure": "a calculated one from the Alexandria database"}, "values": {"plasma_frequency_eV": 3.33, "rms_fermi_velocity_1e5_m_per_s": 3.2, "resistivity_times_mean_free_path_1e-16_ohm_m2": 15.4, "lowest_plasma_frequency_eV": 2.67, "highest_plasma_frequency_eV": 3.62, "resistivity_times_mean_free_path_along_best_axis_1e-16_ohm_m2": 13.9, "resistivity_times_mean_free_path_along_worst_axis_1e-16_ohm_m2": 19.8}, "ground_state": {"method": "r²SCAN", "program": "dft", "energy_above_hull_meV_per_atom": 67, "magnetic_order": "antiferromagnetic"}, "notes_on_the_results": {"notes": ["The plasma frequency is 3.62 eV in the ab plane and 2.67 along c, with a root mean square of 3.33. On their own k-mesh, these sums have 0.84 states per eV and atom at the Fermi level.", "The resistivity times λ is 13.9 × 10⁻¹⁶ Ω m² in the ab plane and 19.8 along c, with a harmonic mean of 15.4.", "The remaining notes are on the crystal's structure and ground state.", "DFT often gives a metal weak moments that the real one lacks, so this one's may not be real."]}, "run_times": {"this_property": ["r²SCAN single point with band energies, 8 runs (4 atoms, 2,700 k-points, spin-polarised): from 15 s (bands at 228 k-points) to 28 s (bands at 320 k-points) on 16 vCPUs, summing to 2.7 min.", "BoltzTraP2, band interpolation and Boltzmann transport, 4 runs (4 atoms, 10 bands): from 6 s (98 irreducible k-points) to 18 s (1,470 irreducible k-points) on 4 vCPUs (Intel Xeon), summing to 38 s.", "Together these used 46 vCPU-minutes."]}}